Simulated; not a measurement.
{"formula": "C4H8Cl2CoO2", "space_group": "C2/c", "property": "dielectric response", "method": {"name": "r²SCAN+rVV10 finite displacements for the vibrations and the Born charges, by forces and Berry phases, and HSE06 perturbation theory for the electronic permittivity, at 0 K, in its magnetic order", "program": "dft", "known_error": "In our tests of this method on magnetic insulators in which HSE06 gave a value, most of them with a U, the electronic permittivity was typically 5% from the measured one (12 crystals, whose mean errors reached 10%), and the static one typically 7% (15, many measured at room temperature, whose mean errors reached 21%), but no tested crystal was molecular or hydrogen-bonded."}, "notes": ["Perturbation theory here doesn't take r²SCAN with spin, so the electronic permittivity is HSE06's, on the same structure.", "Harmonic stretches of bonds to H lie several per cent above the real ones.", "Any group that turns in the real crystal, and would add to the static permittivity, is held here in one orientation.", "The indices and the reflectance, at normal incidence, hold well below the gap and above the vibrations, and the polarisability is by Clausius and Mossotti's relation. A single permittivity is a mean over directions, and the single index and the reflectance follow from the mean electronic permittivity. The principal indices are listed lowest first, and the birefringence is their spread.", "Tensors have x along a and y in the plane of a and b, and a Born tensor is that of the atom at its site's listed position, with a row for each direction of the field. An element's sites are numbered in the structure's order.", "The listed frequencies are harmonic, at Γ and transverse, with each degenerate set given once. Stability away from Γ wasn't calculated.", "The remaining notes are on the crystal's structure and ground state.", "Without a U, the gap in r²SCAN+rVV10 of a compound with moments on an open d shell can be several times too narrow.", "r²SCAN+rVV10 can choose the wrong magnetic order, or give one to a crystal that really has none."], "caution": "The crystal's structure or ground state is in some doubt; see the notes after the results.", "structure": {"cell": {"a": 8.14, "b": 13.801, "c": 6.37, "beta": 103.77}, "sites": [["Co", "4e", 0, 0.0543, 0.25], ["H", "8f", 0.0495, 0.2467, 0.0378], ["H", "8f", 0.1128, 0.2165, 0.695], ["H", "8f", 0.1267, 0.3922, 0.6164], ["H", "8f", 0.1461, 0.3663, 0.3495], ["C", "8f", 0.0866, 0.2425, 0.5282], ["C", "8f", 0.1697, 0.3389, 0.5154], ["O", "8f", 0.1504, 0.1712, 0.4025], ["Cl", "8f", 0.1772, 0.0589, 0.9861]], "relaxed_in": "r²SCAN+rVV10", "starting_structure": "a measured one from the Crystallography Open Database"}, "values": {"static_permittivity": 4.02, "electronic_permittivity": 2.66, "ionic_permittivity": 1.37, "refractive_index": 1.63, "principal_refractive_indices": [1.6, 1.627, 1.662], "birefringence": 0.061, "reflectance_below_the_gap": 0.057, "electronic_polarisability_Å3_per_formula_unit": 14.8, "static_permittivity_tensor": [[3.35, 0, -0.34], [0, 3.6, 0], [-0.34, 0, 5.12]], "electronic_permittivity_tensor": [[2.58, 0, -0.05], [0, 2.65, 0], [-0.05, 0, 2.75]], "born_charges_e": [{"site": "Co", "mean": 2.08, "tensor": [[1.51, 0, -0.02], [0, 2.14, 0], [0.02, 0, 2.59]]}, {"site": "H1", "mean": 0.06, "tensor": [[-0.06, 0.02, -0.06], [-0.05, 0.11, 0.01], [-0.01, 0.03, 0.15]]}, {"site": "H2", "mean": 0.01, "tensor": [[0.1, 0.01, 0.02], [0.06, 0.02, -0.06], [-0.07, 0, -0.08]]}, {"site": "H3", "mean": 0.07, "tensor": [[0.06, 0.09, 0.08], [0.04, 0.04, -0.04], [0.04, -0.03, 0.12]]}, {"site": "H4", "mean": -0.01, "tensor": [[0.03, 0.02, -0.08], [-0.03, 0.06, 0.07], [0.03, 0.04, -0.12]]}, {"site": "C1", "mean": 0.47, "tensor": [[0.31, -0.18, -0.19], [-0.32, 0.65, 0.27], [-0.26, 0.26, 0.45]]}, {"site": "C2", "mean": 0.48, "tensor": [[0.92, -0.04, 0.27], [0.12, 0.18, -0.07], [0.24, -0.17, 0.35]]}, {"site": "O", "mean": -1.11, "tensor": [[-1.23, -0.03, -0.2], [-0.08, -1.23, -0.39], [-0.14, -0.35, -0.87]]}, {"site": "Cl", "mean": -1.03, "tensor": [[-0.89, -0.17, 0.16], [-0.24, -0.89, -0.21], [0.16, -0.21, -1.3]]}], "infrared_active_frequencies_cm-1": [76, 113, 125, 141, 153, 165, 175, 178, 204, 244, 253, 256, 298, 307, 324, 333, 619, 645, 862, 877, 909, 910, 1053, 1058, 1075, 1097, 1106, 1115, 1269, 1271, 1319, 1329, 1382, 1387, 1393, 1396, 1457, 1467, 1478, 1492, 3016, 3020, 3040, 3047, 3117, 3118, 3128, 3128], "permittivity_that_each_adds": [0.02, 0.14, 0.01, 0.37, 0.0, 0.0, 0.03, 0.05, 0.27, 0.18, 0.01, 0.1, 0.04, 0.01, 0.02, 0.01, 0.01, 0.01, 0.03, 0.02, 0.0, 0.0, 0.0, 0.0, 0.02, 0.0, 0.0, 0.0, 0.0, 0.0, 0.0, 0.0, 0.0, 0.0, 0.0, 0.0, 0.0, 0.0, 0.0, 0.0, 0.0, 0.0, 0.0, 0.0, 0.0, 0.0, 0.0, 0.0], "other_optical_frequencies_cm-1": [81, 104, 106, 128, 132, 141, 163, 167, 171, 179, 211, 229, 233, 235, 243, 455, 461, 482, 491, 504, 512, 831, 840, 853, 860, 1024, 1035, 1071, 1078, 1133, 1144, 1235, 1247, 1330, 1332, 1352, 1355, 1405, 1416, 1462, 1467, 1479, 1503, 3019, 3020, 3040, 3044, 3117, 3118, 3126, 3129], "highest_polar_longitudinal_frequency_cm-1": 3128}, "ground_state": {"method": "r²SCAN+rVV10", "program": "dft", "energy_above_hull_meV_per_atom": 171, "magnetic_order": "ferromagnetic", "kind_of_order_is_decided_in_this_method": false}, "notes_on_the_results": {"notes": ["Of the 1.37 that the ions add to the mean permittivity, 0.37 comes from the vibration at 141 cm⁻¹ (kinetic energy 52% Co and 33% Cl), 0.27 from that at 204 cm⁻¹ (66% Cl and 20% Co) and 0.18 from that at 244 cm⁻¹ (51% Co, 25% Cl and 13% C). The lowest vibration that adds 0.1 or more is at 113 cm⁻¹ (45% Cl, 27% C and 16% O), and adds 0.14. The polar vibrations' mean frequency, weighted by what each adds and taken over inverse squares, is 173 cm⁻¹. That leaves out those under 113 cm⁻¹, which together add only 0.02.", "The lowest optical vibration's kinetic energy is 37% C, 29% Cl and 23% O, and the highest one's 91% H.", "The structure's symmetry forbids piezoelectricity.", "A comparison in PBEsol, with a U of 3.32 eV on Co, without dispersion forces, on the crystal relaxed again, gave no result. The electrons, or their response, did not reach self-consistency. That relaxation, and any run in PBEsol with phonons or Berry phases, count in this record's times, but not in its values.", "The remaining notes are on the crystal's structure and ground state.", "The magnetic order is undecided, since the lowest states are too close to rank with confidence."]}, "run_times": {"this_property": ["r²SCAN+rVV10 finite-difference Γ-point phonons with their ground state (34 atoms, 48 k-points, spin-polarised): 3.1 h on 16 vCPUs (Intel Xeon).", "r²SCAN+rVV10 single point with Berry-phase polarisation, 52 runs (34 atoms, 80 k-points, spin-polarised): 10 s to 2.3 min each on 16 vCPUs, summing to 51 min.", "HSE06 single point (34 atoms, 16 k-points, spin-polarised): 24 s on 16 vCPUs (AMD EPYC).", "HSE06 DFPT permittivity and Born charges with their ground state (34 atoms, 16 k-points, further k-points of its own for the field's response, spin-polarised): 7.2 min on 32 vCPUs (Intel Xeon).", "PBEsol+U single point, 2 runs (34 atoms, 30 k-points, spin-polarised): 8 to 18 s each on 4 vCPUs (AMD EPYC).", "PBEsol+U single point (34 atoms, 120 k-points, spin-polarised): 18 s on 16 vCPUs (AMD EPYC).", "PBEsol+U search for the lowest filling of the orbitals (34 atoms, 12 k-points, spin-polarised, light settings): 50 s on 4 vCPUs (AMD EPYC).", "PBEsol+U relaxation (34 atoms, 30 k-points, spin-polarised, 10 steps): 24 s on 16 vCPUs (AMD EPYC).", "PBEsol+U single point with band energies, 3 runs (34 atoms, 120 k-points, spin-polarised): from 17 s (bands at 17 k-points) to 28 s (bands at 79 k-points) on 16 vCPUs (AMD EPYC), summing to 68 s.", "PBEsol+U DFPT Γ-point phonons, permittivity and Born charges with their ground state, with its SCF unconverged, 2 runs (34 atoms, 40 k-points, spin-polarised): 34 to 65 min each on 16 vCPUs (Intel Xeon).", "Together these used 95 vCPU-hours."]}}